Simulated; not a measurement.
{"formula": "RbBa2PuI8", "space_group": "P2/m", "property": "magnetic ground state among collinear orders", "method": {"name": "r²SCAN+U (U = 1 eV on Pu)", "program": "dft", "known_error": "Our tests don't give its error for the magnetic order of a compound of Np or Pu, and it can choose the wrong order, or give one to a crystal that really has none."}, "notes": ["The moments are spins alone, and a site's is that within a sphere whose radius is about 0.4 of its atom's shortest bond.", "The values with spin–orbit coupling rest on a further run, with no atom moved and the spins started along c. All the others leave it out. A small change in an actinide's spin doesn't show that the coupling matters little.", "The moments on plutonium are the spins alone, without the orbital moment, which opposes the spin and is usually as large or larger. The real moments on plutonium, and their order, may be quite different, or they may vanish. With five 5f electrons plutonium's real moment is about 1 μB at most, and with six it is zero, so a larger spin here doesn't mean a larger real moment."], "caution": "Some of these results are doubtful; see the notes after them.", "structure": {"cell": {"a": 7.657, "b": 10.433, "c": 7.927, "beta": 90.1}, "sites": [["Rb", "1a", 0, 0, 0], ["Ba", "2l", 0.5, 0.2511, 0.5], ["Pu", "1b", 0, 0.5, 0], ["I", "2m", 0.2532, 0, 0.3725], ["I", "2n", 0.2361, 0.5, 0.3317], ["I", "4o", 0.2402, 0.2875, 0.8563]], "relaxed_in": "r²SCAN+U (U = 1 eV on Pu)", "starting_structure": "a calculated one from the Alexandria database"}, "values": {"magnetic_order": "ferromagnetic", "kind_of_order_is_decided_in_this_method": false, "net_moment_μB_per_formula_unit": 5.0, "magnetisation_T": 0.092, "site_moments_μB": {"Pu": 4.93}, "with_spin_orbit": {"sizes_of_spin_moments_μB": {"Pu": 4.77}, "net_spin_moment_μB_per_formula_unit": 4.87}, "without_it_on_the_same_k_points": {"sizes_of_spin_moments_μB": {"Pu": 4.93}, "net_spin_moment_μB_per_formula_unit": 5.0}, "list_of_orders": [{"order": "spins opposed in none of the Pu–Pu pairs at 7.66 Å, all at 7.93 Å and all at 10.43 Å", "energy_meV_per_magnetic_atom": -0.1}, {"order": "spins opposed in all of the Pu–Pu pairs at 7.66 Å, none at 7.93 Å and all at 10.43 Å", "energy_meV_per_magnetic_atom": 0.0}, {"order": "spins opposed in none of the Pu–Pu pairs at 7.66 Å, all at 7.93 Å and none at 10.43 Å", "energy_meV_per_magnetic_atom": 0.0}, {"order": "spins opposed in all of the Pu–Pu pairs at 7.66 Å, none at 7.93 Å and none at 10.43 Å", "energy_meV_per_magnetic_atom": 0.0}, {"order": "parallel spins", "energy_meV_per_magnetic_atom": 0}]}, "ground_state": {"method": "r²SCAN+U", "program": "dft", "energy_above_hull_meV_per_atom": 63}, "notes_on_the_results": {"notes": ["By their coarse meshes of k-points, the list's energies can be several meV off.", "The magnetic order is undecided, since the lowest states are too close to rank with confidence. One of them has opposed spins and no net moment, and the values are for another. The spins lie 7.7 Å or more apart and hardly couple, so they would be paramagnetic at all but the lowest temperatures.", "This is the lowest state found from eight collinear starts. The list's distances and energies, per Pu, are from rougher runs with fewer k-points, on the structure relaxed from parallel spins. With the full k-points, and relaxed only where that promised a gain, the best other state lies within 0.1 meV per Pu of it. The gap depends on the order: in r²SCAN+U and on the same k-points, another state, with opposed spins and no net moment, has a gap that is 0.08 eV wider. The list leaves out further states, from 0.0 up.", "The electrons with a U may settle in several states, and this is the lowest that a search found in this cell."]}}